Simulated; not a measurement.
{"formula": "MnAu3Zn4", "space_group": "C2/m", "property": "altermagnetism and spin splitting", "method": {"name": "r²SCAN", "program": "dft", "known_error": "Its classing of a given order agreed with a second analysis for all 137 antiferromagnets in our tests, so it is as sure as the calculated order and structure."}, "notes": ["The values leave out spin–orbit coupling.", "The remaining notes are on the crystal's structure and ground state.", "r²SCAN can give a metal moments that are too large, or that the real one lacks, and can choose the wrong order."], "values": {"is_altermagnet": false, "largest_spin_moment_within_a_sphere_μB": 3.96}, "structure": {"cell": {"a": 18.041, "b": 2.945, "c": 4.881, "beta": 105.67}, "sites": [["Mn", "2a", 0, 0, 0], ["Au", "2d", 0, 0.5, 0.5], ["Au", "4i", 0.2549, 0, 0.2539], ["Zn", "4i", 0.1237, 0, 0.4518], ["Zn", "4i", 0.3751, 0, 0.0265]], "relaxed_in": "r²SCAN", "starting_structure": "a calculated one from the Alexandria database"}, "ground_state": {"method": "r²SCAN", "program": "dft", "energy_above_hull_meV_per_atom": 76, "magnetic_order": "antiferromagnetic"}, "notes_on_the_results": {"notes": ["In the calculated order, spins are opposed in all of the Mn–Mn pairs at 2.94 Å. The real crystal's pattern can be another.", "It isn't an altermagnet, since a translation takes one spin's atoms to the other's, which makes the two spins' bands the same at every k-point. None of the orders that were searched is one."]}}